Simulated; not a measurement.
{"formula": "W3Co20B6", "space_group": "Fm-3m", "property": "relaxed structure and formation energy", "method": {"name": "r²SCAN", "program": "dft", "known_error": "On magnetic metals in our tests, it missed measured formation enthalpies by 0.08 eV per atom and volumes by 2% on average. Its competing phases and elements may have used any of our builds. Put on one zero, their energies agreed within 0.13 meV per atom in nine of ten, but about one magnetic run in fifty ended in another state."}, "notes": ["A learned potential took the relaxation's first steps, and DFT finished it. No distortion of lower symmetry was looked for, except any that an order of spins or orbitals brings, so the crystal may be unstable against one.", "The values with spin–orbit coupling rest on a further run, with no atom moved and the spins started along c. All the others leave it out.", "The hull is built from a list of measured and predicted phases of these elements, in the same method. Most of those were relaxed by a learned potential and then loosely by DFT, which in a few left the potential's cell as it was.", "In our tests the cohesive energies of 22 transition metals missed by 0.4 eV per atom on average, and a compound carries its elements' errors in proportion.", "The states at the Fermi level are averaged over about 0.1 eV.", "A label such as W1 counts that element's sites, in the structure's order.", "The formation energy is relative to bcc W, ferromagnetic fcc Co (lower in r²SCAN than its usual form) and α-rhombohedral B.", "Our list of phases has no other structure of this formula, so none was compared.", "r²SCAN puts the magnetic metals Cr, Fe and Co too low in energy beside many of their compounds, so one that has been made can seem unstable, most of all where that element is among its competing phases. In our tests, the formation energies of CoSb, Co₂P, Zr₂Co, HfCo₂, FeGe, FeSi and Cr₃Si lay about 0.1 to 0.2 eV per atom above measured ones, but those of Pt's alloys with Cr or Fe (CrPt₃, FePt, FePt₃ and Fe₃Pt) lay about as far below.", "r²SCAN can give a metal moments that are too large, or that the real one lacks, and can choose the wrong order."], "structure": {"cell": {"a": 10.437}, "sites": [["W", "4a", 0, 0, 0], ["W", "8c", 0.25, 0.25, 0.25], ["Co", "32f", 0.3823, 0.3823, 0.3823], ["Co", "48h", 0, 0.172, 0.172], ["B", "24e", 0.2722, 0, 0]], "relaxed_in": "r²SCAN", "before_relaxation": {"source": "a calculated one from the Alexandria database", "space_group": "Fm-3m", "cell": {"a": 10.484}, "sites": [["W", "4a", 0, 0, 0], ["W", "8c", 0.25, 0.25, 0.25], ["Co", "32f", 0.3822, 0.3822, 0.3822], ["Co", "48h", 0, 0.1705, 0.1705], ["B", "24e", 0.2737, 0, 0]]}}, "values": {"formation_energy_eV_per_atom": -0.114, "energy_above_hull_meV_per_atom": 60, "cohesive_energy_eV_per_atom": 5.48, "band_gap_eV": 0.0, "states_at_fermi_level_per_eV_per_atom": 0.78, "unenhanced_sommerfeld_coefficient_mJ_per_K2_per_mol_of_atoms": 1.85, "density_g_per_cm3": 10.49, "volume_Å3_per_atom": 9.8, "magnetic_order": "ferromagnetic", "kind_of_order_is_decided_in_this_method": true, "net_moment_μB_per_formula_unit": 20.4, "formation_energy_with_spin_orbit_eV_per_atom": -0.111, "band_gap_with_spin_orbit_eV": 0.0, "states_at_fermi_level_with_spin_orbit_per_eV_per_atom": 0.78, "dimensions_of_bonding": 3, "is_polar": false, "nearest_neighbours_Å": {"Co–B": 2.08, "W–Co": 2.39}, "neighbours": {"W1": "12 Co at 2.54 Å", "W2": "16 Co (4 at 2.39 and 12 at 2.85 Å)", "Co1": "3 B at 2.08 Å, 1 W at 2.39 Å and 9 Co (3 at 2.46 and 6 at 2.58 Å)", "Co2": "2 B at 2.08 Å (150° apart), 9 Co (1 at 2.30, 4 at 2.54 and 4 at 2.58 Å) and 3 W (1 at 2.54 and 2 at 2.85 Å)", "B": "8 Co at 2.08 Å [BCo₈ square antiprism]"}, "lowest_mixture_of_other_formulas": [{"formula": "Co", "share_of_atoms": 0.483}, {"formula": "WCoB", "space_group": "Pnma", "share_of_atoms": 0.31, "formation_energy_eV_per_atom": -0.37, "structure_is_from": "the Materials Project"}, {"formula": "CoB", "space_group": "Pnma", "share_of_atoms": 0.207, "formation_energy_eV_per_atom": -0.287, "structure_is_from": "the Materials Project"}], "energy_above_that_mixture_meV_per_atom": 60}, "run_times": {"relaxation_and_ground_state": ["The learned potential PET-OMat, first guess at the structure, which DFT may not use (29 atoms): 12 s on 4 vCPUs (Intel Xeon).", "r²SCAN single point, 5 runs (29 atoms): from 17 s (3×3×3 k-mesh, spin-polarised) to 1.9 min (5×5×5 k-mesh, spin-polarised, light settings) on 4 vCPUs (Intel Xeon), summing to 3.6 min.", "r²SCAN single point, 9 runs (spin-polarised): from 15 s to 5.2 min (both of those: 29 atoms, 5×5×5 k-mesh, light settings) on 16 vCPUs (Intel Xeon), summing to 11 min.", "r²SCAN relaxation, 2 runs (spin-polarised, 5 steps): 24 s (29 atoms, 5×5×5 k-mesh) and 99 s (58 atoms, 64 k-points) on 16 vCPUs (Intel Xeon).", "r²SCAN single point (29 atoms, 5×5×5 k-mesh, spin-polarised, light settings): 2.8 min on 16 vCPUs (Intel Xeon).", "r²SCAN single point with band energies (29 atoms, 432 k-points, bands at 47 k-points, spin-polarised): 60 s on 16 vCPUs (Intel Xeon).", "r²SCAN single point with density of states (29 atoms, 4×4×4 k-mesh, 8×8×8 k-mesh for the density of states, spin-polarised): 27 s on 16 vCPUs (Intel Xeon).", "r²SCAN+SOC single point with density of states (29 atoms, 4×4×4 k-mesh, 8×8×8 k-mesh for the density of states): 1.7 min on 16 vCPUs (Intel Xeon).", "Together these used 5.4 vCPU-hours."]}}